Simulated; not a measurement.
{"formula": "Ca6Si3O11(OH)2", "space_group": "P-1", "property": "orbital make-up of the electronic states", "method": {"name": "r²SCAN, with Löwdin's projections of the states", "program": "our DFT code", "known_error": "In our tests on 61 crystals, our DFT code and VASP agreed within 0.05 eV on a centre and 1 point on a share nine times in ten, but another choice of orbitals often changes a share by 10 to 60% of itself, and typically moves a centre by 0.1 eV, or by 0.3 for an early metal's d and 0.7 for a metal's p."}, "notes": ["Our DFT code projects the states on free atoms' orbitals, made orthogonal by Löwdin's method, and our own script averages over energy, so counts and shares are approximate.", "A shell's centre is the mean energy of the middle 80% of its filled states, over all its element's atoms, and its marks are the means around their 10% and 90% points. Its count includes its share of the bonds, so a formally empty shell has one too.", "What a shell has below the lowest energy that is counted, as in the 2s bands of N, O and F, is left out, so its count can be short.", "Energies are from the valence-band top, and states are counted down to −12 eV. A shell may have gaps between its marks, so its centre is a mean and needn't be a level. Weight in a distant band can pull a mark far out, and the centre too.", "The shares of the highest filled and the lowest empty state are means over any states that are degenerate with them. Those within 0.3 eV can differ, since a flatter band nearby can outweigh that state.", "The empty d shell of Ca is projected on for the shares, and not for the counts.", "The d shell of Ca is wide enough to take in part of the neighbours' states, so its weight in the filled states can be too high.", "The remaining notes are on the crystal's structure and ground state.", "The gap in r²SCAN is typically 20 to 30% too narrow, by our tests."], "caution": "Some of these results are doubtful; see the notes after them.", "values": {"filled_shells": {"H 1s": {"electrons_per_atom": 0.3, "centre_eV": -4.85, "lower_mark_eV": -5.3, "upper_mark_eV": -4.0}, "Si 3p": {"electrons_per_atom": 0.9, "centre_eV": -3.42, "lower_mark_eV": -5.0, "upper_mark_eV": -1.9}, "O 2p": {"electrons_per_atom": 5.3, "centre_eV": -1.89, "lower_mark_eV": -4.5, "upper_mark_eV": -0.3}}, "shares_within_0.3_eV_of_the_valence_band_top_percent": {"O 2p": 95, "Ca 3d": 3, "the rest": 2}, "shares_within_0.3_eV_of_the_conduction_band_bottom_percent": {"Ca 3d": 9, "H 1s": 8, "O 2p": 6, "Si 3p": 1, "the rest": 76}, "shares_of_the_highest_filled_state_percent": {"O 2p": 96, "Ca 3d": 2, "the rest": 2}, "shares_of_the_lowest_empty_state_percent": {"H 1s": 7, "Ca 3d": 7, "O 2p": 4, "Si 3p": 1, "the rest": 82}}, "structure": {"cell": {"a": 6.815, "b": 6.923, "c": 12.852, "alpha": 90.95, "beta": 97.67, "gamma": 98.15}, "sites": [["Ca", "2i", 0.0636, 0.035, 0.3233], ["Ca", "2i", 0.0948, 0.4765, 0.7041], ["Ca", "2i", 0.1833, 0.8118, 0.1248], ["Ca", "2i", 0.3095, 0.7956, 0.5124], ["Ca", "2i", 0.3914, 0.4724, 0.2901], ["Ca", "2i", 0.4214, 0.8036, 0.899], ["H", "2i", 0.303, 0.9694, 0.7278], ["H", "2i", 0.434, 0.8859, 0.3238], ["Si", "2i", 0.1129, 0.2888, 0.0979], ["Si", "2i", 0.2155, 0.3006, 0.509], ["Si", "2i", 0.3105, 0.2824, 0.8841], ["O", "2i", 0.0222, 0.2171, 0.5659], ["O", "2i", 0.1101, 0.8102, 0.9473], ["O", "2i", 0.1173, 0.1824, 0.8038], ["O", "2i", 0.1156, 0.4907, 0.1641], ["O", "2i", 0.1416, 0.3718, 0.3911], ["O", "2i", 0.2437, 0.1547, 0.1776], ["O", "2i", 0.2471, 0.3329, 1], ["O", "2i", 0.2644, 0.8366, 0.7004], ["O", "2i", 0.3107, 0.7959, 0.3153], ["O", "2i", 0.3356, 0.4853, 0.5829], ["O", "2i", 0.3458, 0.1285, 0.4866], ["O", "2i", 0.3864, 0.4874, 0.8315], ["O", "2i", 0.4863, 0.147, 0.9092]], "relaxed_in": "r²SCAN", "starting_structure": "a measured one from the Crystallography Open Database"}, "ground_state": {"method": "r²SCAN", "program": "our DFT code", "energy_above_hull_meV_per_atom": 0, "magnetic_order": "none"}, "notes_on_the_results": {"notes": ["The rest of the states lies in shells that aren't named, such as most elements' outer s, or in no orbital, as between the atoms. At the conduction-band bottom it is so large that the named shells are a poor description. Most metals' empty p shells aren't projected on, so their neighbours' counts and shares take in part of that weight."]}, "run_times": {"this_property": ["Our DFT code, r²SCAN single point with density of states, 2 runs (48 atoms, 48 k-points, 360-point k-mesh for the density of states): 3.1 to 3.3 min each on 16 vCPUs (AMD EPYC).", "Of these, the runs added for the analysis of the shells (methods run: r²SCAN) used 53 vCPU-minutes.", "Of these, the runs added for the analysis of the band edges (methods run: r²SCAN) used 50 vCPU-minutes.", "A calculation may also rest on runs that weren't added for it."]}}